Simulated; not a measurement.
{"formula": "MnAuZn2", "space_group": "F-43m", "property": "relaxed structure and formation energy", "method": {"name": "r²SCAN", "program": "our DFT code", "known_error": "On magnetic metals in our tests, it missed measured formation enthalpies by 0.08 eV per atom and volumes by 2% on average. Its competing phases and elements may have used any of our builds. Put on one zero, their energies agreed within 0.13 meV per atom in nine of ten, but about one magnetic run in fifty ended in another state."}, "notes": ["A learned potential took the relaxation's first steps, and DFT finished it. No distortion of lower symmetry was looked for, except any that an order of spins or orbitals brings, so the crystal may be unstable against one.", "The values with spin–orbit coupling rest on a further run, with no atom moved and the spins started along c. All the others leave it out. In our tests on six compounds, our DFT code and VASP differed by 0.01 eV per atom on average in the coupling's effect on the formation energy.", "The hull is built from a list of measured and predicted phases of these elements, in the same method. Most of those were relaxed by a learned potential and then loosely by DFT, which in a few left the potential's cell as it was.", "In our tests the cohesive energies of 22 transition metals missed by 0.4 eV per atom on average, and a compound carries its elements' errors in proportion.", "The states at the Fermi level are averaged over about 0.1 eV.", "A label such as Zn1 counts that element's sites, in the structure's order.", "The formation energy is relative to antiferromagnetic δ-Mn (lower in r²SCAN than its usual form), fcc Au and hcp Zn.", "Our list of phases has no other structure of this formula, so none was compared.", "r²SCAN can give a metal moments that are too large, or that the real one lacks, and can choose the wrong order."], "values": {"formation_energy_eV_per_atom": -0.182, "energy_above_hull_meV_per_atom": 44, "cohesive_energy_eV_per_atom": 2.58, "band_gap_eV": 0.0, "states_at_fermi_level_per_eV_per_atom": 0.33, "unenhanced_sommerfeld_coefficient_mJ_per_K2_per_mol_of_atoms": 0.78, "density_g_per_cm3": 10.56, "volume_Å3_per_atom": 15.04, "magnetic_order": "ferromagnetic", "kind_of_order_is_decided_in_this_method": true, "net_moment_μB_per_formula_unit": 3.95, "formation_energy_with_spin_orbit_eV_per_atom": -0.198, "band_gap_with_spin_orbit_eV": 0.0, "states_at_fermi_level_with_spin_orbit_per_eV_per_atom": 0.32, "dimensions_of_bonding": 3, "is_polar": false, "nearest_neighbours_Å": {"Au–Zn": 2.69, "Mn–Au": 2.69, "Mn–Zn": 2.69}, "neighbours": {"Mn": "4 Au at 2.69 Å and 10 Zn (4 at 2.69 and 6 at 3.11 Å)", "Au": "4 Mn at 2.69 Å and 10 Zn (4 at 2.69 and 6 at 3.11 Å)", "Zn1": "4 Au at 2.69 Å, 4 Zn at 2.69 Å and 6 Mn at 3.11 Å", "Zn2": "4 Mn at 2.69 Å, 4 Zn at 2.69 Å and 6 Au at 3.11 Å"}, "lowest_mixture_of_other_formulas": [{"formula": "AuZn3", "space_group": "Pm-3n", "share_of_atoms": 0.556, "formation_energy_eV_per_atom": -0.18, "structure_is_from": "the Materials Project"}, {"formula": "Mn2Au", "space_group": "I4/mmm", "share_of_atoms": 0.333, "formation_energy_eV_per_atom": -0.344, "structure_is_from": "the Materials Project"}, {"formula": "MnZn3", "space_group": "Pm-3m", "share_of_atoms": 0.111, "formation_energy_eV_per_atom": -0.101, "structure_is_from": "the Materials Project"}], "energy_above_that_mixture_meV_per_atom": 44}, "structure": {"cell": {"a": 6.22}, "sites": [["Mn", "4a", 0, 0, 0], ["Au", "4c", 0.25, 0.25, 0.25], ["Zn", "4b", 0.5, 0.5, 0.5], ["Zn", "4d", 0.75, 0.75, 0.75]], "relaxed_in": "r²SCAN", "before_relaxation": {"source": "a calculated one from the Open Quantum Materials Database", "space_group": "F-43m", "cell": {"a": 6.244}, "sites": [["Mn", "4a", 0, 0, 0], ["Au", "4c", 0.25, 0.25, 0.25], ["Zn", "4b", 0.5, 0.5, 0.5], ["Zn", "4d", 0.75, 0.75, 0.75]]}}, "run_times": {"relaxation_and_ground_state": ["The learned potential PET-OMat, first guess at the structure, which DFT may not use (4 atoms): 7 s on 4 vCPUs (AMD EPYC).", "Our DFT code, r²SCAN single point, 6 runs (spin-polarised): from 6 s (4 atoms, 6×6×6 k-mesh) to 47 s (8 atoms, 720 k-points) on 4 vCPUs (Intel Xeon), summing to 2.0 min.", "Our DFT code, r²SCAN single point, 3 runs (16 atoms, spin-polarised): from 13 s (256 k-points, light settings) to 55 s (1,024 k-points) on 16 vCPUs (Intel Xeon), summing to 84 s.", "Our DFT code, r²SCAN relaxation (4 atoms, 9×9×9 k-mesh, spin-polarised, 2 steps): 12 s on 4 vCPUs (Intel Xeon).", "Our DFT code, r²SCAN relaxation, 5 runs (spin-polarised): from 10 s (8 atoms, 294 k-points, 5 steps) to 43 s (8 atoms, 320 k-points, 5 steps) on 16 vCPUs, summing to 94 s.", "Our DFT code, r²SCAN single point with band energies (4 atoms, 16×16×16 k-mesh, bands at 132 k-points, spin-polarised): 21 s on 4 vCPUs (Intel Xeon).", "Our DFT code, r²SCAN single point with density of states (4 atoms, 13×13×13 k-mesh, spin-polarised): 21 s on 4 vCPUs (Intel Xeon).", "Our DFT code, r²SCAN+SOC single point with density of states (4 atoms, 13×13×13 k-mesh): 27 s on 16 vCPUs (Intel Xeon).", "Together these used 67 vCPU-minutes."]}}